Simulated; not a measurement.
{"formula": "Ag6SnSb", "space_group": "Pmm2", "property": "orbital make-up of the electronic states", "method": {"name": "r²SCAN, with Löwdin's projections of the states", "program": "our DFT code", "known_error": "In our tests on 61 crystals, our DFT code and VASP agreed within 0.05 eV on a centre and 1 point on a share nine times in ten, but another choice of orbitals often changes a share by 10 to 60% of itself, and typically moves a centre by 0.1 eV, or by 0.3 for an early metal's d and 0.7 for a metal's p."}, "notes": ["Our DFT code projects the states on free atoms' orbitals, made orthogonal by Löwdin's method, and our own script averages over energy, so counts and shares are approximate.", "A shell's centre is the mean energy of the middle 80% of its filled states, over all its element's atoms, and its marks are the means around their 10% and 90% points. Its count includes its share of the bonds, so a formally empty shell has one too.", "Energies are from the Fermi level, and states are counted down to −12 eV, or −17 for Sn 5s, Sn 5p, Sb 5s and Sb 5p. A shell may have gaps between its marks, so its centre is a mean and needn't be a level. Weight in a distant band can pull a mark far out, and the centre too.", "Densities of states are of both spins, and are converged to about 5%, except beside narrow peaks and in dips. Those at the Fermi level are averaged over about 0.1 eV, so beside a steep edge they take in its tail.", "The rest of the states lies in shells that aren't named, such as most elements' outer s, or in no orbital, as between the atoms. Most metals' empty p shells aren't projected on, so their neighbours' counts and shares take in part of that weight.", "These states are calculated without spin–orbit coupling, which would split Sb 5p and Sn 5p."], "structure": {"cell": {"a": 4.804, "b": 6.054, "c": 5.262}, "sites": [["Ag", "1a", 0, 0, 0], ["Ag", "1d", 0.5, 0.5, 0.3505], ["Ag", "2g", 0, 0.2535, 0.5214], ["Ag", "2h", 0.5, 0.2543, 0.8414], ["Sn", "1b", 0, 0.5, 0.0138], ["Sb", "1c", 0.5, 0, 0.3507]], "relaxed_in": "r²SCAN", "starting_structure": "a calculated one from the Materials Project"}, "values": {"filled_shells": {"Ag 4d": {"electrons_per_atom": 9.9, "centre_eV": -5.08, "lower_mark_eV": -6.2, "upper_mark_eV": -3.9}, "Sn 5s": {"electrons_per_atom": 1.7, "centre_eV": -7.57, "lower_mark_eV": -9.2, "upper_mark_eV": -1.9}, "Sn 5p": {"electrons_per_atom": 3.3, "centre_eV": -3.26, "lower_mark_eV": -6.4, "upper_mark_eV": -0.6}, "Sb 5s": {"electrons_per_atom": 1.8, "centre_eV": -9.56, "lower_mark_eV": -10.9, "upper_mark_eV": -2.7}, "Sb 5p": {"electrons_per_atom": 3.9, "centre_eV": -3.53, "lower_mark_eV": -6.6, "upper_mark_eV": -0.7}}, "states_at_the_fermi_level_per_eV_per_atom": 0.22, "mean_states_per_eV_per_atom_in_ranges_from_the_fermi_level": {"−1.5 to 0 eV": 0.3, "−0.3 to 0 eV": 0.23, "0 to 0.3 eV": 0.23, "0 to 1.5 eV": 0.26}, "shares_at_the_fermi_level_percent": {"Sn 5p": 32, "Sb 5p": 26, "Ag 4d": 14, "Sn 5s": 2, "Sb 5s": 1, "the rest": 25}, "states_at_the_fermi_level_per_eV_per_atom_of_its_element": {"Ag 4d": 0.041, "Sn 5s": 0.033, "Sn 5p": 0.55, "Sb 5s": 0.026, "Sb 5p": 0.44}}, "ground_state": {"method": "r²SCAN", "program": "our DFT code", "energy_above_hull_meV_per_atom": 36, "magnetic_order": "none"}, "notes_on_the_results": {"notes": ["Within 1.5 eV of the Fermi level the density of states, per eV and atom and averaged over about 0.1 eV, is highest (0.39) at +1.40 eV. Within 1.5 eV of the Fermi level it is lowest (0.19) at +0.50 eV."]}, "run_times": {"this_property": ["Our DFT code, r²SCAN single point with density of states (8 atoms, 336 k-points, 2,002-point k-mesh for the density of states): 31 s on 16 vCPUs (AMD EPYC)."]}}